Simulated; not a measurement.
{"formula": "ZnHf(SO4)3", "space_group": "R3c", "property": "electric field gradients and quadrupole couplings", "method": {"name": "r²SCAN", "program": "dft", "known_error": "In our tests on 74 crystals, 83 quadrupole couplings of various elements lay typically 10% from the measured ones, and within 25% four times in five, though small ones can be far off."}, "notes": ["The gradients are for atoms at rest. Vzz is the tensor's principal value of largest size. A coupling is the size of eQVzz/h, for the isotope's tabulated quadrupole moment Q (Stone, IAEA, INDC(NDS)-0833, 2021). A site's number counts its element's sites in the structure's order.", "Spin–orbit coupling is left out, which can move the gradients at and beside Hf. In our tests it moved some heavy elements' by next to nothing, and Bi's in Bi₂Se₃ by over half.", "The remaining notes are on the crystal's structure and ground state.", "The gap in r²SCAN is typically 20 to 30% too narrow, by our tests."], "values": {"sites": {"Zn": {"Vzz_1e21_V_per_m2": 0.22, "asymmetry": 0.0, "Vzz_axis": "along c", "isotope": "67Zn", "quadrupole_coupling_size_MHz": 0.643, "highest_NQR_line_MHz": 0.193}, "Hf": {"Vzz_1e21_V_per_m2": 2.08, "asymmetry": 0.0, "isotope": "177Hf", "quadrupole_coupling_size_MHz": 170, "highest_NQR_line_MHz": 36.3}, "S": {"Vzz_1e21_V_per_m2": -3.85, "asymmetry": 0.34, "isotope": "33S", "quadrupole_coupling_size_MHz": 6.46, "highest_NQR_line_MHz": 3.29}, "O1": {"Vzz_1e21_V_per_m2": 14.5, "asymmetry": 0.07, "isotope": "17O", "quadrupole_coupling_size_MHz": 8.95, "highest_NQR_line_MHz": 2.68}, "O2": {"Vzz_1e21_V_per_m2": 14.3, "asymmetry": 0.06, "isotope": "17O", "quadrupole_coupling_size_MHz": 8.82, "highest_NQR_line_MHz": 2.64}, "O3": {"Vzz_1e21_V_per_m2": 14.5, "asymmetry": 0.05, "isotope": "17O", "quadrupole_coupling_size_MHz": 8.99, "highest_NQR_line_MHz": 2.7}, "O4": {"Vzz_1e21_V_per_m2": 14.3, "asymmetry": 0.11, "isotope": "17O", "quadrupole_coupling_size_MHz": 8.84, "highest_NQR_line_MHz": 2.64}}}, "structure": {"cell": {"a": 8.683, "c": 22.781}, "sites": [["Zn", "6a", 0, 0, 0.0016], ["Hf", "6a", 0, 0, 0.2086], ["S", "18b", 0.0095, 0.2933, 0.1023], ["O", "18b", 0.0334, 0.2084, 0.7596], ["O", "18b", 0.0443, 0.2155, 0.0513], ["O", "18b", 0.1573, 0.4615, 0.8216], ["O", "18b", 0.1545, 0.47, 0.1139]], "relaxed_in": "r²SCAN", "starting_structure": "a calculated one from the Materials Project"}, "ground_state": {"method": "r²SCAN", "program": "dft", "energy_above_hull_meV_per_atom": 0, "magnetic_order": "none"}, "run_times": {"this_property": ["r²SCAN single point with electric field gradients (34 atoms, 108 k-points): 19 s on 16 vCPUs (AMD EPYC)."]}}